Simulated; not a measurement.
{"subject": "Diffusion of one Zr adatom on Cu(111)", "series": ["Adatoms on Cu(111), in which the adatom changes", "Zr adatoms on metals' close-packed faces, in which the substrate's metal changes"], "substrate": "The cell has Cu₆₄ and one adatom, in 10.07 × 10.07 Å at 60°, and is 21.7 Å high. It was cut from the fcc crystal (a = 3.561 Å in r²SCAN+rVV10), with close-packed rows along x, and its lowest 32 atoms are held. The clean slab was relaxed in each semilocal method, also from one random shake, which found nothing lower by over 0.02 eV. No other reconstruction was tried, whatever the real face does.", "method": {"r²SCAN+rVV10": "Plane-wave PAW in the DFT code, with a cutoff of 450 eV (the middle of a smooth one), 3 × 3 k-points centred on Γ, Gaussian smearing of 0.15 eV extrapolated to zero, and a dipole correction. Spin is collinear, with a free moment. Each site and saddle is converged to 0.03 eV/Å on DFT's own forces, and each saddle's DFT curvature along its path is negative or nearly zero, unless a doubt says otherwise. Forces had an SCF tolerance of 1e-6 eV an atom, which is looser than the default. Each energy had the default, and the program's search for lower electronic states.", "PBEsol": "Converged in the same way at its own lattice constant (+0.1%), with a cutoff of 420 eV. Its points began at r²SCAN+rVV10's, and it had no search of its own for other sites or paths.", "RPBE": "Converged in the same way at its own lattice constant (+3.2%), with a cutoff of 420 eV. Its points began at r²SCAN+rVV10's, and it had no search of its own for other sites or paths.", "search": "The learned potential PET-MAD-S v1.6.0 and then PET-OMat-S v1.0.0, corrected to this case's 19 r²SCAN+rVV10 points, proposed the structures. From 6 unlike places it found 1 site and traced 2 paths between sites, and 6 exchanges with one surface atom, of which DFT followed the lowest if it came within about 0.6 eV of the hops. Every energy here is DFT's, but which sites a saddle joins, and the stability of each point in other directions, rest on that corrected potential. An exchange that DFT didn't follow can still end far below the adatom's lowest site.", "left_out": "The energies have no zero-point or thermal part, and no spin–orbit coupling. The cell is neutral, and the surface has no defects but those named."}, "known_errors": ["Against 87 measured barriers on flat faces, mostly of metals, r²SCAN+rVV10's median error is 26% (0.08 eV), more often too high than too low, which misses our mark of 20%. Between cases that share an adatom or a substrate and differ by over 0.1 eV, it has the right order in 169 of 186 pairs, with a mean error of 47% of the mean difference. The measurements have errors too, and those of different laboratories sometimes differ severalfold. On the 67 that all three have, the median errors are 25% in r²SCAN+rVV10, 26% in PBEsol and 19% in RPBE.", "Against 26 measured adsorption energies of metal atoms, nearly all on metals, r²SCAN+rVV10's median error is 26% (0.53 eV; always guessing the measured median gives 15%), and it binds too strongly in 21. That misses our mark of 10%.", "A harder search from other starts, begun on another potential, was made for 24 random cases of this sort. It changed none of 31 barriers by over 0.03 eV, and 2 more had a value in only one of the searches. Rearranged structures are only met by chance, and it met one over 0.1 eV below the usual search's lowest in 1 of those cases. In one its lowest site was 1.6 eV (20%) higher.", "In 15 random cases on flat metals, two more layers with a finer k-mesh and more vacuum changed barriers by a mean of 0.01 eV (2% of their mean size) and at most 0.03 eV, and adsorption energies by a mean of 0.04 eV (1% or less of their mean size) and at most 0.14 eV. In 1 case the larger cell gave no barrier. In one more the two cells' lowest sites were unlike structures, 2.8 eV apart.", "In 11 random cases on flat metals, a wider cell changed barriers by a mean of 0.01 eV (3% of their mean size) and at most 0.07 eV, and adsorption energies by a mean of 0.04 eV (1% of their mean size) and at most 0.11 eV. In one more the two cells' lowest sites were unlike structures, 1.1 eV apart."], "meanings": "An adsorption energy is from the clean slab and the free atom, and is negative where the atom binds. A barrier for hopping is the highest saddle on the lowest route that was found from the adatom's lowest site to a copy of it, less that site's energy. A structure counts as rearranged, and not as a site, if an atom of the slab has left its place, or if the adatom lies over 2 Å below where it would touch the slab from above (by covalent radii).", "energies_eV": {"barrier for hopping, in the easiest direction": {"r²SCAN+rVV10": 0.012, "PBEsol": 0.035, "RPBE": 0.024}, "adsorption energy": {"r²SCAN+rVV10": -4.101, "PBEsol": -4.706, "RPBE": -3.547}}, "agreement_between_methods": ["The barrier for hopping spans 0.023 eV among these 3 methods, or 97% of their mean size.", "The adsorption energy spans 1.159 eV among these 3 methods, or 28% of their mean size.", "They agree on the sign of each energy that more than one of them gives."], "rates_per_second": {"about": "At 25, 100, 250 and 400 °C, for crossing one copy of that saddle from the site that its barrier counts from, by transition-state theory with no tunnelling or recrossing. Every method takes r²SCAN+rVV10's prefactors, which treat the adatom alone, on a held slab, as a quantum harmonic oscillator. The prefactors haven't been checked against measurements, and an error of 0.1 eV in a barrier changes a rate 49-fold at 25 °C and 5.6-fold at 400 °C.", "hopping, in the easiest direction": {"prefactor": "1.5e12, 1.5e12, 1.5e12, 1.5e12 (from vibrations of 1.1, 2.7 and 5.1 THz at the site, and 2.1 and 5.1 THz across the saddle)", "note": "The barrier is under 3 kT from 25 °C in r²SCAN+rVV10, PBEsol and RPBE. The motion is then no longer by separate hops, and the rate is only a scale.", "r²SCAN+rVV10": "9.1e11, 1.0e12, 1.1e12, 1.2e12", "PBEsol": "3.7e11, 4.9e11, 6.7e11, 7.9e11", "RPBE": "5.7e11, 6.9e11, 8.5e11, 9.6e11", "fastest_over_slowest": "2.4, 2, 1.7, 1.5"}}, "routes_in_r²SCAN+rVV10": {"barrier for hopping, in the easiest direction": "Routes of this height span the whole plane. On the corrected potential one of them has 2 moves, of 0.9 and 1.6 Å, and advances by (1.3, 2.2) Å."}, "sites_and_saddles_in_r²SCAN+rVV10": {"lowest site": {"place": "a bridge", "nearest_neighbours_A": "2 Cu at 2.46, 1 Cu at 2.80, 1 Cu at 2.85", "height_over_the_clean_slab's_outermost_atom_A": 1.94, "most_displaced_atom_of_the_slab": "Cu, by 0.16 Å", "adatom's_Bader_charge_e": 1.06, "adatom's_Hirshfeld_moment_muB": 1.34, "cell's_moment_muB": 1.97, "change_in_the_work_function_eV": -1.34, "atoms_around_the_adatom_A": "Zr 0.00 0.00 0.00; Cu 0.65 -1.20 -2.05; Cu -0.72 1.16 -2.05; Cu 1.82 1.06 -1.84; Cu -1.88 -1.08 -1.85; Cu 3.11 -1.11 -1.91; Cu 0.60 3.25 -1.91; Cu -0.67 -3.29 -1.90; Cu -3.18 1.07 -1.90; Cu 0.60 0.35 -3.99"}, "saddle of the hop": {"energy_over_the_lowest_site_eV": 0.012, "place": "an fcc hollow (above no atom of the second layer)", "nearest_neighbours_A": "2 Cu at 2.50, 1 Cu at 2.55", "height_over_the_clean_slab's_outermost_atom_A": 1.95, "most_displaced_atom_of_the_slab": "Cu, by 0.10 Å", "adatom's_Bader_charge_e": 1.06, "adatom's_Hirshfeld_moment_muB": 1.36, "cell's_moment_muB": 2.01, "change_in_the_work_function_eV": -1.34, "adatom's_rough_share_of_the_motion_along_the_path": 0.85, "atoms_around_the_adatom_A": "Zr 0.00 0.00 0.00; Cu -0.10 1.47 -2.02; Cu 1.23 -0.83 -2.02; Cu -1.40 -0.81 -1.98; Cu 2.40 1.38 -1.87; Cu -2.59 1.38 -1.88; Cu -0.09 -2.94 -1.88"}}, "clean_surface": {"work_function_eV": {"r²SCAN+rVV10": 4.93, "PBEsol": 4.93, "RPBE": 4.6}, "top_layer's_d_band_centre_from_the_Fermi_level_eV": {"r²SCAN+rVV10": {"Cu": -2.63}}}, "free_atom": {"moment_muB": {"r²SCAN+rVV10": 4.0, "PBEsol": 4.0, "RPBE": 2.0}, "note": "Each is that method's lowest state, while the real atom has 2 unpaired electrons (by ASE's table)."}, "notes_on_the_results": {"doubts": ["The methods give the adatom unlike spins at its lowest site, with 1.3 μB in r²SCAN+rVV10, 0.2 μB in PBEsol and 1.0 μB in RPBE."]}, "run_times": ["r²SCAN+rVV10 relaxation of a bulk metal in the DFT code (1 atoms): 8 s on 8 vCPUs (AMD EPYC).", "r²SCAN+rVV10 relaxation of a clean slab (64 atoms): 268 s on 16 vCPUs (AMD EPYC).", "search for sites and paths on the learned potential PET-MAD-S v1.6.0 (65 atoms): 344 s on 8 vCPUs (AMD EPYC).", "r²SCAN+rVV10 single points that steer the search in the DFT code, 3 runs (65 atoms): 104 to 398 s each on 16 vCPUs (Intel Xeon, Intel Xeon 6975P-C).", "search for sites and paths on the learned potential PET-OMat-S v1.0.0, corrected to the DFT points so far, 4 runs (65 atoms): 70 to 205 s each on 8 vCPUs (AMD EPYC).", "r²SCAN+rVV10 points that settle a minimum, and its search for lower states, in the DFT code (65 atoms): 451 s on 16 vCPUs (AMD EPYC).", "r²SCAN+rVV10 points that settle a saddle, and its search for lower states, in the DFT code, 3 runs (65 atoms): 530 to 1,179 s each on 16 vCPUs (AMD EPYC, Intel Xeon).", "r²SCAN+rVV10 single point of a clean slab, with the search for lower states, in the DFT code (64 atoms): 239 s on 16 vCPUs (AMD EPYC).", "r²SCAN+rVV10 states of a free atom in the DFT code (1 atoms): 291 s on 8 vCPUs (AMD EPYC).", "r²SCAN+rVV10 single points for the adatom's vibrations in the DFT code, 2 runs (65 atoms): 411 to 590 s each on 16 vCPUs (Intel Xeon).", "PBEsol relaxation of a bulk metal in the DFT code (1 atoms): 7 s on 8 vCPUs (AMD EPYC).", "PBEsol relaxation of a clean slab, 2 runs (64 atoms): 11 to 136 s each on 16 vCPUs (AMD EPYC).", "PBEsol single point of a clean slab, with the search for lower states, in the DFT code (64 atoms): 141 s on 16 vCPUs (AMD EPYC).", "PBEsol states of a free atom in the DFT code (1 atoms): 100 s on 8 vCPUs (AMD EPYC).", "PBEsol points that settle a minimum, and its search for lower states, in the DFT code (65 atoms): 686 s on 16 vCPUs (Intel Xeon).", "PBEsol points that settle a saddle, and its search for lower states, in the DFT code, 2 runs (65 atoms): 483 to 586 s each on 16 vCPUs (Intel Xeon).", "RPBE relaxation of a bulk metal in the DFT code (1 atoms): 6 s on 8 vCPUs (AMD EPYC).", "RPBE relaxation of a clean slab, 2 runs (64 atoms): 14 to 157 s each on 16 vCPUs (AMD EPYC).", "RPBE single point of a clean slab, with the search for lower states, in the DFT code (64 atoms): 157 s on 16 vCPUs (AMD EPYC).", "RPBE states of a free atom in the DFT code (1 atoms): 22 s on 8 vCPUs (AMD EPYC).", "RPBE points that settle a minimum, and its search for lower states, in the DFT code (65 atoms): 426 s on 16 vCPUs (AMD EPYC).", "RPBE points that settle a saddle, and its search for lower states, in the DFT code, 2 runs (65 atoms): 480 to 513 s each on 16 vCPUs (AMD EPYC, Intel Xeon)."]}